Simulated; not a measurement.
{"title": "On amorphous HfOF₂, one Hf atom takes 2 Br in exchange for the surface's halide", "sort": "ligand exchange", "process": "A model of a step in thermal atomic layer etching. Materials and reagents are varied systematically, so this pair needn't be a known or workable etch.", "surface": "amorphous HfOF₂. The reacting atom is one of the top Hf atoms, chosen for its bonds to F. As prepared it has 6 F as neighbours, of which 1 F is terminal. But the starting surface here is a rebuilt form that a search found, 0.24 eV below the prepared one in r²SCAN+rVV10, in which the Hf atom has moved 2.1 Å and has 6 F and 1 O as neighbours.", "notation": "Each energy is that of its equation's right side less the left, so it's negative where energy is released. What isn't in square brackets is a gas.", "series": [{"series": "On fluorides and fluorinated surfaces, a metal atom takes 2 Br in exchange for the surface's halide", "what_changes": "the surface", "here": "amorphous HfOF₂"}, {"series": "On amorphous HfOF₂, one Hf atom takes 2 of an anionic ligand in exchange for the surface's halide", "what_changes": "the ligand", "here": "Br"}, {"series": "On amorphous HfOF₂, one Hf atom takes one Br after another", "what_changes": "their number", "here": 2}], "method": {"slab": "The slab is the lowest of 16 melts that were quenched within about 25 ps by the learned potential PET-MAD with D3(BJ). Both its sides were relaxed in r²SCAN+rVV10 before its lowest atoms were held. For this record DFT relaxed all but the 36 held atoms of the slab's 104 (Hf₂₆O₂₆F₅₂), in a periodic cell of 11.80 by 11.80 Å at 90° (1.39 nm²) that is 32.5 Å high.", "dft": "Plane-wave PAW DFT in our DFT code, with a cutoff of 570 eV (around which the plane waves fade out), the Γ point alone, Gaussian smearing of 0.02 eV and a dipole correction. Each gas is one molecule in a box, at the same cutoff. Structures were converged on r²SCAN+rVV10's own forces, to 0.03 eV/Å unless a doubt says otherwise, by our optimiser, in which a learned potential only chooses the next point. Each energy is then a single point with a search for lower electronic states, magnetic ones included. The values in HSE06-D3(BJ), rev-vdW-DF2, RPBE and ωB97M-V are such single points on r²SCAN+rVV10's structures, and not those methods' own minima or saddles. RPBE has no dispersion term, so can put a state that dispersion binds, as it does a large adsorbed molecule, far too high.", "search": "Each changed surface was searched with the potential PET-MAD-S 1.6, learned from r²SCAN without spin, with D3(BJ) added, in 144 to 624 relaxations from random starts, short hot dynamics, ligands placed anew and hops of anions. Only forms in which every ligand is whole and bonded to the reacting atom, and no other metal atom has moved by over 1.6 Å, were counted. Those counts include a deeper search, from new starts and with more moves of anions, for the surface with 2 Br on its Hf atom and 2 F fewer and the surface without its Hf atom and 4 F. The vacancy was also searched without the limit on moves, which gained 0.1 eV at most. More starts were then made from these states' forms and their relatives' (with other ligands, or more or fewer, on this slab or a like one), and most were first relaxed and ranked with a second learned potential. Such a start led DFT to the given form of [the starting surface] and [the surface with 1 Br on its Hf atom and 1 F fewer]. This record's counts and times leave out that ranking, and the starts that weren't kept. Molecules' shapes and spins were searched with the learned potential OrbMol-v2. DFT relaxed the lowest one or few of each, and its own lowest is given. A lower form may exist."}, "known_errors": ["This sort missed our check against the temperatures at which chlorosilanes and TiCl₄ begin to etch fluoride powders, which tests only an order. Over 17 cases, the energy of an atom's whole removal from one flat face in r²SCAN+rVV10 put 28 of 38 like pairs (74%) in the measured order, where the mark was 75% and chance gives 50%. Those cases rest on seven slabs, and no other ligand or sort of surface was tested.", "A search with twice the effort and another seed led DFT to a form of one of the changed surfaces over 0.1 eV lower in 11 of 46 repeated cases (by up to 1.33 eV). Those repeats were made without any deeper search. On halides, slabs with 1.5 to 2.1 times the atoms changed 12 cases' energies by 0.076 eV on average (2.1% of their mean size), and by at most 0.22. VASP, on the same structures and where it found the same total moments, changed 26 cases' energies by 0.035 eV on average (1.3% of their mean size), and by at most 0.18. A finer k-mesh changed 24 cases' energies by 0.007 eV on average (0.2% of their mean size), and by at most 0.08.", "With two or more ligands on the atom, one search alone can miss a far lower form. ", "Molecules and crystals passed our check of the changes between like cases, against measured or tabulated enthalpies, which include the vibrations that these energies lack. r²SCAN+rVV10's mean errors, with their shares of the enthalpies' mean size, were 0.17 eV (5%) for 19 sublimations of halides, 0.10 eV (9%) for 13 gaseous dimers and adducts, 0.31 eV (33%) for 9 gas reactions that each exchange two to four F for Cl (half of it from InF₃ alone) and 0.33 eV (35%) for 4 reactions that form gaseous acetylacetonates. In the first two groups its values mostly lie above the enthalpies. On r²SCAN+rVV10's structures the four shares were 4, 8, 50 and 52% in HSE06-D3(BJ); 11, 10, 39 and 46% in rev-vdW-DF2; 43, 42, 41 and 53% in RPBE; 4, 5, 35 and 24% in ωB97M-V.", "Energies are electronic ones, extrapolated to no smearing, with no zero-point, thermal or entropy terms and no spin–orbit coupling. They hold for this slab and coverage, and the slab's size wasn't varied for this case.", "These are differences between minima. No barrier was calculated, nor any decomposition of the ligands, and each gas is the one written molecule, though some would condense or form larger ones."], "doubts": ["An amorphous surface has many unlike sites, and this is one site of one small model."], "values": [{"quantity": "energy to take up the last ligand from its acid", "definition": "[the surface with 1 Br on its Hf atom and 1 F fewer] + HBr → [the surface with 2 Br on its Hf atom and 2 F fewer] + HF", "eV": {"r²SCAN+rVV10": 0.35, "HSE06-D3(BJ)": 0.06, "rev-vdW-DF2": 0.24, "ωB97M-V": 0.33}}, {"quantity": "energy for the atom to leave with its ligands", "definition": "[the surface with 2 Br on its Hf atom and 2 F fewer] → [the surface without its Hf atom and 4 F] + HfF₂Br₂", "eV": {"r²SCAN+rVV10": 2.95, "HSE06-D3(BJ)": 2.68, "rev-vdW-DF2": 2.17, "RPBE": 0.18, "ωB97M-V": 3.08}, "agreement": "The 4 methods with dispersion agree on the sign, and span 0.91 eV, or 31% of r²SCAN+rVV10's value. RPBE, without dispersion, has the same sign as r²SCAN+rVV10."}, {"quantity": "energy for the atom to leave as its plain halide", "definition": "[the starting surface] → [the surface without its Hf atom and 4 F] + HfF₄", "eV": {"r²SCAN+rVV10": 3.19, "HSE06-D3(BJ)": 2.64, "rev-vdW-DF2": 2.25, "ωB97M-V": 3.29}}, {"quantity": "energy of the whole removal from this site", "definition": "[the starting surface] + 2 HBr → [the surface without its Hf atom and 4 F] + HfF₂Br₂ + 2 HF", "eV": {"r²SCAN+rVV10": 3.55, "HSE06-D3(BJ)": 2.86, "rev-vdW-DF2": 2.69, "ωB97M-V": 3.65}}, {"quantity": "energy to take up the last ligand from another reagent", "definition": "[the surface with 1 Br on its Hf atom and 1 F fewer] + SiBr₄ → [the surface with 2 Br on its Hf atom and 2 F fewer] + SiFBr₃", "eV": {"r²SCAN+rVV10": -0.2, "HSE06-D3(BJ)": -0.35, "rev-vdW-DF2": -0.24, "ωB97M-V": -0.21}}, {"quantity": "energy of the whole removal from this site by that reagent", "definition": "[the starting surface] + 2 SiBr₄ → [the surface without its Hf atom and 4 F] + HfF₂Br₂ + 2 SiFBr₃", "eV": {"r²SCAN+rVV10": 2.45, "HSE06-D3(BJ)": 2.05, "rev-vdW-DF2": 1.73, "ωB97M-V": 2.58}}], "notes": ["With 2 Br, 1 of the surface's own F has gone to a new site, and that state's energy includes this, on which the methods can differ much."], "states": {"about": "All of these are r²SCAN+rVV10's, unless a key names another method. An atom's number is its place in the cell, and a bonded neighbour is any atom within about 1.3 times the sum of the covalent radii. A slab's gap and edges are those of the whole thin slab at its k-points, surface states and underside included, so they aren't the material's own. Where a molecule has no bound empty level, its LUMO is a state of its box. The dipole is the whole cell's, and is positive where its positive end is on top. Numbers differ from state to state. Positions are those of the reacting atom, its ligands and their bonded neighbours, or of the atoms around a vacancy, with the vacuum along +z.", "each": [{"state": "the starting surface", "formula": "Hf₂₆O₂₆F₅₂", "other_starts_relaxed_by_dft_lie_higher_by_eV": [0.24], "bonded_neighbours_Å": {"Hf59": "F48 1.88, F13 2.02, F25 2.12, F28 2.12, F46 2.13, F42 2.18, O89 2.20"}, "bonds_that_tie_it_to_the_surface_Å": {"Hf59": [2.02, 2.12, 2.12, 2.13, 2.18, 2.2]}, "bader_charges_e": {"Hf59": 2.86}, "gap_eV": {"r²SCAN+rVV10": 4.99, "HSE06-D3(BJ)": 6.2}, "band_edges_from_the_vacuum_eV": {"r²SCAN+rVV10": {"highest_filled": -8.75, "lowest_empty": -3.75}, "HSE06-D3(BJ)": {"highest_filled": -9.54, "lowest_empty": -3.34}}, "dipole_e_Å": -0.16, "positions_Å": "F13 4.50 -0.51 15.27; F25 7.27 -3.07 15.65; F28 6.74 0.88 15.06; F42 4.94 -2.58 16.37; F46 8.11 -1.32 14.35; F48 6.92 -0.79 17.37; Hf59 6.40 -1.14 15.60; O89 5.67 -2.30 13.86"}, {"state": "the surface with 1 Br on its Hf atom and 1 F fewer", "formula": "Hf₂₆O₂₆BrF₅₁", "other_starts_relaxed_by_dft_lie_higher_by_eV": [0.26, 0.75], "bonded_neighbours_Å": {"Hf58": "F13 2.02, F25 2.12, F28 2.12, F45 2.13, F47 2.18, O88 2.19, Br104 2.47"}, "bonds_that_tie_it_to_the_surface_Å": {"Hf58": [2.02, 2.12, 2.12, 2.13, 2.18, 2.19]}, "ligands'_bonds_to_metal_atoms_Å": ["Br: Br104–Hf58 2.47"], "rise_from_its_starting_place_Å": 0.02, "bader_charges_e": {"Hf58": 2.74, "Br104": -0.57}, "gap_eV": {"r²SCAN+rVV10": 4.43, "HSE06-D3(BJ)": 5.38}}, {"state": "the surface with 2 Br on its Hf atom and 2 F fewer", "formula": "Hf₂₆O₂₆Br₂F₅₀", "other_starts_relaxed_by_dft_lie_higher_by_eV": [0.02, 0.11, 0.26, 0.33, 0.54, 0.63], "bonded_neighbours_Å": {"Hf57": "F25 1.98, F11 2.03, F47 2.08, O87 2.16, Br104 2.47, Br103 2.74"}, "bonds_that_tie_it_to_the_surface_Å": {"Hf57": [1.98, 2.03, 2.08, 2.16]}, "ligands'_bonds_to_metal_atoms_Å": ["Br: Br103–Hf51 2.74, Br103–Hf57 2.74", "Br: Br104–Hf57 2.47"], "rise_from_its_starting_place_Å": 0.03, "bader_charges_e": {"Hf57": 2.66, "Br103": -0.61, "Br104": -0.55, "sum over the ligands": -1.16}, "gap_eV": {"r²SCAN+rVV10": 4.46, "HSE06-D3(BJ)": 5.36}, "band_edges_from_the_vacuum_eV": {"r²SCAN+rVV10": {"highest_filled": -8.2, "lowest_empty": -3.75}, "HSE06-D3(BJ)": {"highest_filled": -8.73, "lowest_empty": -3.36}}, "dipole_e_Å": -0.16, "positions_Å": "F11 6.74 0.94 15.03; F25 4.48 -0.60 15.47; F47 8.16 -1.80 14.85; Hf51 3.65 -2.59 14.77; Hf57 6.41 -0.97 15.63; O87 5.78 -2.24 14.00; Br103 5.33 -3.17 16.85; Br104 7.43 -0.47 17.82"}, {"state": "HBr", "formula": "HBr", "bonded_neighbours_Å": {"H1": "Br2 1.42"}, "bader_charges_e": {"H1": 0.13, "Br2": -0.13}}, {"state": "HF", "formula": "HF", "bonded_neighbours_Å": {"H1": "F2 0.92"}, "bader_charges_e": {"H1": 0.72, "F2": -0.72}}, {"state": "the surface without its Hf atom and 4 F", "formula": "Hf₂₅O₂₆F₄₈", "other_starts_relaxed_by_dft_lie_higher_by_eV": [0.02, 0.18], "bonded_neighbours_Å": {"O84": "Hf52 2.00, Hf49 2.10, Hf50 2.25", "F23": "Hf49 1.91", "Hf52": "F45 1.90, F11 2.25, O84 2.00, O91 2.01, O81 2.18, O86 2.30", "F26": "Hf61 1.88", "Hf49": "F23 1.91, F5 2.12, O99 2.01, O85 2.07, O84 2.10, O98 2.19", "Hf61": "F26 1.88, F47 2.04, F34 2.06, F6 2.07, F33 2.09, F9 2.13, F17 2.20", "F44": "Hf70 1.89", "Hf54": "O81 2.01, O96 2.01, O99 2.02, O94 2.08, F24 2.04, F36 2.16"}, "gap_eV": {"r²SCAN+rVV10": 5.14, "HSE06-D3(BJ)": 6.32}, "dipole_e_Å": -0.27, "positions_Å": "F23 4.69 -2.60 16.43; F26 7.35 1.70 15.04; F44 -0.54 -2.48 16.90; Hf49 3.75 -2.59 14.77; Hf52 7.45 -3.10 13.52; Hf54 4.78 -5.40 12.50; Hf61 6.44 1.83 13.40; O84 5.61 -2.37 13.82"}, {"state": "HfF₂Br₂", "formula": "HfBr₂F₂", "bonded_neighbours_Å": {"Hf1": "F2 1.87, F3 1.87, Br5 2.46, Br4 2.46"}, "bader_charges_e": {"Hf1": 2.52, "F2": -0.68, "F3": -0.68, "Br4": -0.58, "Br5": -0.58}, "homo_lumo_gap_eV": {"r²SCAN+rVV10": 5.67, "HSE06-D3(BJ)": 6.49}, "positions_Å": "Hf1 7.54 7.58 7.43; F2 6.22 6.83 6.33; F3 7.20 9.42 7.55; Br4 7.40 6.57 9.67; Br5 9.75 7.23 6.41"}, {"state": "HfF₄", "formula": "HfF₄", "bonded_neighbours_Å": {"Hf1": "F5 1.89, F2 1.89, F4 1.89, F3 1.89"}, "bader_charges_e": {"Hf1": 2.78, "F5": -0.69}}, {"state": "SiBr₄", "formula": "SiBr₄", "bonded_neighbours_Å": {"Si1": "Br4 2.19, Br3 2.19, Br5 2.19, Br2 2.19"}, "bader_charges_e": {"Si1": 2.72, "Br5": -0.68}}, {"state": "SiFBr₃", "formula": "SiBr₃F", "bonded_neighbours_Å": {"Si1": "F2 1.58, Br3 2.18, Br4 2.18, Br5 2.18"}, "bader_charges_e": {"Si1": 2.94, "F2": -0.86, "Br5": -0.69}}]}, "run_times": ["r²SCAN+rVV10 relaxation in our DFT code, with the learned potential PET-MAD choosing the steps, 26 runs (99 to 104 atoms): 48 to 334 s each on 16 vCPUs (AMD EPYC, AMD EPYC 9755, Intel Xeon, Intel Xeon 6975P-C).", "r²SCAN+rVV10 single point in our DFT code, with a search for lower electronic states, 26 runs (99 to 104 atoms): 113 to 368 s each on 16 vCPUs (AMD EPYC, AMD EPYC 9755, Intel Xeon).", "search for low forms with the learned potential PET-MAD and D3(BJ), 7 runs (99 to 104 atoms): 821 to 4,129 s each on 16 vCPUs (AMD EPYC, Intel Xeon).", "search for low forms with the learned potential PET-MAD and D3(BJ) (104 atoms): 1,740 s on 32 vCPUs (AMD EPYC).", "rev-vdW-DF2 single point in our DFT code, with a search for lower electronic states, 5 runs (99 to 104 atoms): 53 to 162 s each on 16 vCPUs (AMD EPYC, AMD EPYC 9755, Intel Xeon).", "RPBE single point in our DFT code, with a search for lower electronic states, 5 runs (99 to 104 atoms): 50 to 140 s each on 16 vCPUs (AMD EPYC, AMD EPYC 9755, Intel Xeon, Intel Xeon 6975P-C).", "HSE06-D3(BJ) single point in our DFT code, with a search for lower electronic states, 3 runs (104 atoms): 24 to 30 s each on one H100.", "ωB97M-V single point in our DFT code, with a search for lower electronic states, 3 runs (104 atoms): 55 to 63 s each on one H100.", "search for a molecule's low forms with the learned potential OrbMol-v2, 6 runs (2 to 5 atoms): 9 to 16 s each on 8 vCPUs (AMD EPYC, Intel Xeon).", "r²SCAN+rVV10 relaxation of a molecule in our DFT code, with the learned potential OrbMol-v2 choosing the steps, 6 runs (2 to 5 atoms): 12 to 38 s each on 16 vCPUs (AMD EPYC, Intel Xeon).", "r²SCAN+rVV10 single point of a molecule in our DFT code, with a search for lower electronic states, 6 runs (2 to 5 atoms): 32 to 57 s each on 8 vCPUs (AMD EPYC).", "rev-vdW-DF2 single point of a molecule in our DFT code, with a search for lower electronic states, 6 runs (2 to 5 atoms): 18 to 74 s each on 8 vCPUs (AMD EPYC, Intel Xeon).", "RPBE single point of a molecule in our DFT code, with a search for lower electronic states, 6 runs (2 to 5 atoms): 9 to 40 s each on 8 vCPUs (AMD EPYC, Intel Xeon).", "HSE06-D3(BJ) single point of a molecule in our DFT code, with a search for lower electronic states, 2 runs (2 atoms): 19 to 21 s each on 8 vCPUs (AMD EPYC).", "ωB97M-V single point of a molecule in our DFT code, with a search for lower electronic states, 2 runs (2 atoms): 59 to 66 s each on 8 vCPUs (AMD EPYC).", "HSE06-D3(BJ) single point in our DFT code, with a search for lower electronic states, 2 runs (99 atoms): 599 to 848 s each on 16 vCPUs (AMD EPYC, Intel Xeon).", "ωB97M-V single point in our DFT code, with a search for lower electronic states, 2 runs (99 atoms): 1,665 to 1,842 s each on 16 vCPUs (AMD EPYC).", "HSE06-D3(BJ) single point of a molecule in our DFT code, with a search for lower electronic states (5 atoms): 83 s on 16 vCPUs (Intel Xeon).", "ωB97M-V single point of a molecule in our DFT code, with a search for lower electronic states (5 atoms): 133 s on 16 vCPUs (AMD EPYC 9755).", "HSE06-D3(BJ) single point of a molecule in our DFT code, with a search for lower electronic states, 3 runs (5 atoms): 11 s each on one H200.", "ωB97M-V single point of a molecule in our DFT code, with a search for lower electronic states, 2 runs (5 atoms): 17 s each on one H100.", "ωB97M-V single point of a molecule in our DFT code, with a search for lower electronic states (5 atoms): 17 s on one H200."]}